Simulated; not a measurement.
{"formula": "NbH10C4OS2Cl3", "space_group": "P1", "property": "effective masses", "method": {"name": "r²SCAN+rVV10 without spin–orbit coupling or phonons, as the bare bands' conductivity masses, averaged over each edge's carriers at 300 K", "program": "The DFT code and BoltzTraP2 26.3.1"}, "notes": ["A carrier's mass is the harmonic mean over directions.", "The distance to the next band is the least at one k-point, among the states within 0.1 eV of the edge.", "Values are capped at 50 mₑ. A heavier mass is only rough, and the interpolation's noise can make it far too light.", "Coordinates of k are in the reciprocal axes of the conventional cell.", "The remaining notes are on the crystal's structure and ground state.", "In a crystal of molecules, the gap in r²SCAN+rVV10 was typically 35 to 45% narrower than by G₀W₀ in our tests."], "values": {"electron_mass_mₑ": 10, "electron_masses_by_direction_mₑ": {"at 3° from b": 3.6, "at 19° from the normal to the ab plane": 41, "normal to the bc plane": "over 50"}, "electron_density_of_states_mass_mₑ": 14, "effective_density_of_conduction_states_at_300_K_per_cm3": 1.3e+21, "conduction_bottom_at": "zone-boundary point k = (0.5, 0, 0)", "distance_to_the_next_conduction_band_eV": 1.32, "hole_mass_mₑ": 8.6, "hole_masses_by_direction_mₑ": {"at 16° from [110]": 3.9, "at 17° from [1−10]": 14, "at 11° from the normal to the ab plane": 48}, "hole_density_of_states_mass_mₑ": 8.8, "effective_density_of_valence_states_at_300_K_per_cm3": 6.5e+20, "valence_top_at": "zone-boundary point k = (0, 0.5, −0.5)", "distance_to_the_next_valence_band_eV": 0.51}, "structure": {"cell": {"a": 6.739, "b": 6.919, "c": 7.175, "alpha": 109.03, "beta": 98.81, "gamma": 113.83}, "sites": [["Nb", "1a", 0.0095, -0.0006, 0.0018], ["H", "1a", 0.1323, 0.0279, 0.5479], ["H", "1a", 0.2254, 0.8199, 0.551], ["H", "1a", 0.2152, 0.5188, 0.9097], ["H", "1a", 0.3535, 0.6584, 0.7624], ["H", "1a", 0.3883, 0.0555, 0.492], ["H", "1a", 0.4259, 0.4587, 0.8167], ["H", "1a", 0.4852, 0.577, 0.271], ["H", "1a", 0.6899, 0.4353, 0.0376], ["H", "1a", 0.7439, 0.8376, 0.4278], ["H", "1a", 0.8013, 0.482, 0.296], ["C", "1a", 0.2162, 0.9324, 0.4774], ["C", "1a", 0.375, 0.5909, 0.8771], ["C", "1a", 0.6502, 0.6984, 0.2697], ["C", "1a", 0.7794, 0.569, 0.198], ["O", "1a", 0.2776, 0.1001, 0.9802], ["S", "1a", 0.065, 0.7516, 0.2024], ["S", "1a", 0.5957, 0.8378, 0.1091], ["Cl", "1a", 0.109, 0.2961, 0.3386], ["Cl", "1a", 0.8166, 0.1261, 0.8105], ["Cl", "1a", 0.8291, 0.6146, 0.7278]], "relaxed_in": "r²SCAN+rVV10", "starting_structure": "a calculated one from the Materials Cloud three-dimensional crystals database, as copied in the data set Massive Atomic Diversity"}, "ground_state": {"method": "r²SCAN+rVV10", "program": "dft", "energy_above_hull_meV_per_atom": 48, "magnetic_order": "none"}, "notes_on_the_results": {"notes": ["Electrons, whose edge lies at the zone-boundary point k = (0.5, 0, 0): 3.62 mₑ at 3° from b, 41.0 at 19° from the normal to the ab plane and 3400 normal to the bc plane, with a harmonic mean of 9.97. Their density-of-states mass, with all bands and valleys, is 14.2 mₑ. At the edge's own wavevector, the next band lies 1.37 eV higher. Among the states within 0.1 eV of the edge, that vertical distance falls to about 1.32 eV."], "on_the_method": {"known_error": "We have no test on crystals of molecules or on bands as narrow as its electrons' and holes', whose masses depend strongly on the functional, and whose real carriers often hop as small polarons."}}, "run_times": {"this_property": ["r²SCAN+rVV10 single point with band energies, 4 runs (21 atoms, 36 k-points): from 15 s (bands at 106 k-points) to 23 s (bands at 320 k-points) on 16 vCPUs (AMD EPYC), summing to 80 s.", "BoltzTraP2, band interpolation and Boltzmann transport (21 atoms, 2 bands, 367 irreducible k-points): 3 s on 4 vCPUs (AMD EPYC).", "Together these used 22 vCPU-minutes."]}}